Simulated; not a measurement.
{"formula": "Cs2NiFe(CN)6", "space_group": "Fm-3m", "property": "orbital make-up of the electronic states", "method": {"name": "r²SCAN, with Löwdin's projections of the states", "program": "our DFT code", "known_error": "In our tests on 61 crystals, our DFT code and VASP agreed within 0.05 eV on a centre and 1 point on a share nine times in ten, but another choice of orbitals often changes a share by 10 to 60% of itself, and typically moves a centre by 0.1 eV, or by 0.3 for an early metal's d and 0.7 for a metal's p."}, "notes": ["Our DFT code projects the states on free atoms' orbitals, made orthogonal by Löwdin's method, and our own script averages over energy, so counts and shares are approximate.", "A shell's centre is the mean energy of the middle 80% of its filled states, over all its element's atoms, and its marks are the means around their 10% and 90% points. Its count includes its share of the bonds, so a formally empty shell has one too.", "What a shell has below the lowest energy that is counted, as in the 2s bands of N, O and F, is left out, so its count can be short.", "Energies are from the valence-band top, and states are counted down to −12 eV, or −17 for Cs 5p. A shell may have gaps between its marks, so its centre is a mean and needn't be a level. Weight in a distant band can pull a mark far out, and the centre too.", "The shares of the highest filled and the lowest empty state are means over any states that are degenerate with them. Those within 0.3 eV can differ, since a flatter band nearby can outweigh that state.", "The rest of the states lies in shells that aren't named, such as most elements' outer s, or in no orbital, as between the atoms. Most metals' empty p shells aren't projected on, so their neighbours' counts and shares take in part of that weight.", "The empty d shell of Cs isn't projected on, so the other atoms' shares take in part of that weight.", "These states are calculated without spin–orbit coupling, which would split Cs 5p.", "The remaining notes are on the crystal's structure and ground state.", "r²SCAN can choose the wrong magnetic order, or give one to a crystal that really has none."], "caution": "The crystal's structure or ground state is in some doubt; see the notes after the results.", "structure": {"cell": {"a": 10.213}, "sites": [["Cs", "8c", 0.25, 0.25, 0.25], ["Ni", "4a", 0, 0, 0], ["Fe", "4b", 0.5, 0.5, 0.5], ["C", "24e", 0.3157, 0, 0], ["N", "24e", 0.2013, 0, 0]], "relaxed_in": "r²SCAN", "starting_structure": "a calculated one from the Materials Project"}, "values": {"filled_shells": {"Cs 5p": {"electrons_per_atom": 6.0, "centre_eV": -7.7, "lower_mark_eV": -7.8, "upper_mark_eV": -7.1}, "Ni 3d": {"electrons_per_atom": 8.2, "centre_eV": -1.87, "lower_mark_eV": -5.3, "upper_mark_eV": -0.7}, "Fe 3d": {"electrons_per_atom": 6.8, "centre_eV": -1.45, "lower_mark_eV": -5.0, "upper_mark_eV": -0.1}, "C 2p": {"electrons_per_atom": 2.5, "centre_eV": -3.97, "lower_mark_eV": -6.8, "upper_mark_eV": -2.4}, "N 2p": {"electrons_per_atom": 3.8, "centre_eV": -3.93, "lower_mark_eV": -7.0, "upper_mark_eV": -1.5}}, "shares_within_0.3_eV_of_the_valence_band_top_percent": {"Fe 3d": 70, "N 2p": 23, "Ni 3d": 6, "the rest": 1}, "shares_within_0.3_eV_of_the_conduction_band_bottom_percent": {"Ni 3d": 79, "N 2p": 7, "Fe 3d": 2, "C 2p": 1, "the rest": 11}, "shares_of_the_highest_filled_state_percent": {"Fe 3d": 54, "Ni 3d": 26, "N 2p": 18, "the rest": 1}, "shares_of_the_lowest_empty_state_percent": {"Ni 3d": 77, "Fe 3d": 6, "N 2p": 5, "the rest": 12}, "other_spins_edge_below_the_valence_band_top_eV": 0.02, "other_spins_edge_above_the_conduction_band_bottom_eV": 1.5, "top_and_bottom_have_opposite_spins": false}, "ground_state": {"method": "r²SCAN", "program": "our DFT code", "energy_above_hull_meV_per_atom": 12, "magnetic_order": "ferromagnetic", "kind_of_order_is_decided_in_this_method": false}, "notes_on_the_results": {"notes": ["The highest energy at which Cs 5p holds most of the states is −7.35 eV, with no empty range between that and the next filled states.", "The remaining notes are on the crystal's structure and ground state.", "The magnetic order is undecided, since the lowest states are too close to rank with confidence. The spins lie 7.2 Å or more apart and hardly couple, so they would be paramagnetic at all but the lowest temperatures.", "The gap depends on the order: in r²SCAN and on the same k-points, another state, with opposed spins and no net moment, has a gap that is 0.09 eV wider.", "Without a U, the gap in r²SCAN of a compound with moments on an open d shell can be several times too narrow."]}, "run_times": {"this_property": ["Our DFT code, r²SCAN single point with density of states (16 atoms, 5×5×5 k-mesh, 10×10×10 k-mesh for the density of states, spin-polarised): 18 s on 16 vCPUs (AMD EPYC)."]}}